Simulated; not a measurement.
{"series": "Core levels after adsorption of the compounds SiX4 on bare TiN(100)", "what_changes": "the ligands", "about": "These values are gathered from the members' own records, and the series may have further members that aren't given here. A pair of members is compared in the methods that have both. The methods disagree on it if two put it in opposite orders, each by more than any stated margin, and it's otherwise too close to tell if one is within that margin. Signs are counted likewise. A percentage is null where the mean size is within the margin. Agreement between methods doesn't show that they're right.", "quantities": [{"quantity": "Si 2p3/2 binding energy from the Fermi level, in eV", "methods_and_checks": ["Plane-wave PAW DFT in VASP 6.6.1, as the difference of total energies with and without a core hole, corrected on a surface for the hole's periodic images. Each functional takes the same structure, which r²SCAN+rVV10 in our DFT code relaxed, mostly from a learned potential's proposal. Each element's binding energies are tied to one measured line, so the functionals' agreement on their size shows little, and it's their changes between members that test them. The runs have a frozen core, and on our test molecules r²SCAN's 2p shifts of Al, Si, P and S were on average 6 to 7% larger than all-electron PySCF's, by up to 0.6 eV, and some metals' were off by as large a share or more. A small shift whose initial- and final-state parts nearly cancel can be off by a larger one. A member with unlike atoms of an element gives the sort that its note names. Unless the quantity names an element, that atom can be of another element from one member to the next, as the one that binds comes first. Outside metals each face has its own zero, its vacuum level, so a change of binding energy between faces includes that of their potentials, and spectra wouldn't show it as it stands. Members can differ in their site and coverage, and their own records have the known errors."], "members": [{"member": "SiH4", "note": "2p3/2 of Si in SiH4, bonded to 4 H, and to N of the surface; its sort is unchecked against measurements", "r²SCAN": 101.47, "RPBE": 101.36, "PBEsol": 101.28}, {"member": "SiF4", "note": "2p3/2 of Si in SiF4, bonded to 4 F, and to N of the surface; its sort is unchecked against measurements", "r²SCAN": 104.18, "RPBE": 103.83, "PBEsol": 103.74}, {"member": "SiCl4", "note": "2p3/2 of Si in SiCl4, bonded to 4 Cl, and to N of the surface; its sort is unchecked against measurements", "r²SCAN": 101.97, "RPBE": 101.84, "PBEsol": 101.89}, {"member": "SiBr4", "note": "2p3/2 of Si in SiBr4, bonded to 4 Br, and to N of the surface; its own record has a doubt; its sort is unchecked against measurements", "r²SCAN": 100.83, "RPBE": 100.83, "PBEsol": 100.93}, {"member": "SiI4", "note": "2p3/2 of Si in SiI4, bonded to Ti of the surface; its own record has a doubt; its sort is unchecked against measurements", "r²SCAN": 99.37, "RPBE": 99.5, "PBEsol": 99.69}, {"member": "Si(OEt)4", "note": "2p3/2 of Si in Si(OEt)4, bonded to 4 O, and to N of the surface; its own record has a doubt; its sort is unchecked against measurements. With a hole in every cell the work function is under 2 eV, so the species probably draws too many electrons.", "r²SCAN": 103.27, "RPBE": 103.03, "PBEsol": 102.94}], "agreement": {"margin": 0.1, "all methods": {"on_each_member's_sign": {"agree": 6, "disagree": 0}, "on_each_pair's_order": {"agree": 15, "disagree": 0}}, "RPBE against r²SCAN": {"on_each_member's_sign": {"agree": 6, "disagree": 0}, "on_each_pair's_order": {"agree": 15, "disagree": 0}, "mean_difference": -0.117, "mean_absolute_difference_as_percent_of_the_mean_size": 0.2, "mean_absolute_difference_in_changes_between_members_as_percent_of_their_mean_size": 9.9}, "PBEsol against r²SCAN": {"on_each_member's_sign": {"agree": 6, "disagree": 0}, "on_each_pair's_order": {"agree": 15, "disagree": 0}, "mean_difference": -0.103, "mean_absolute_difference_as_percent_of_the_mean_size": 0.2, "mean_absolute_difference_in_changes_between_members_as_percent_of_their_mean_size": 16.3}}}, {"quantity": "shift of the named atom's line from the free molecule's, in eV", "methods_and_checks": ["Plane-wave PAW DFT in VASP 6.6.1, as the difference of total energies with and without a core hole, corrected on a surface for the hole's periodic images. Each functional takes the same structure, which r²SCAN+rVV10 in our DFT code relaxed, mostly from a learned potential's proposal. Each element's binding energies are tied to one measured line, so the functionals' agreement on their size shows little, and it's their changes between members that test them. The runs have a frozen core, and on our test molecules r²SCAN's 2p shifts of Al, Si, P and S were on average 6 to 7% larger than all-electron PySCF's, by up to 0.6 eV, and some metals' were off by as large a share or more. A small shift whose initial- and final-state parts nearly cancel can be off by a larger one. A member with unlike atoms of an element gives the sort that its note names. Unless the quantity names an element, that atom can be of another element from one member to the next, as the one that binds comes first. Outside metals each face has its own zero, its vacuum level, so a change of binding energy between faces includes that of their potentials, and spectra wouldn't show it as it stands. Members can differ in their site and coverage, and their own records have the known errors."], "members": [{"member": "SiH4", "note": "2p3/2 of Si in SiH4, bonded to 4 H, and to N of the surface; counted from free SiH4's Si bonded to 4 H; its sort is unchecked against measurements", "r²SCAN": -2.92, "RPBE": -3.12, "PBEsol": -2.91}, {"member": "SiF4", "note": "2p3/2 of Si in SiF4, bonded to 4 F, and to N of the surface; counted from free SiF4's Si bonded to 4 F; its sort is unchecked against measurements", "r²SCAN": -4.98, "RPBE": -5.09, "PBEsol": -4.95}, {"member": "SiCl4", "note": "2p3/2 of Si in SiCl4, bonded to 4 Cl, and to N of the surface; counted from free SiCl4's Si bonded to 4 Cl; its sort is unchecked against measurements", "r²SCAN": -5.52, "RPBE": -5.45, "PBEsol": -5.19}, {"member": "SiBr4", "note": "2p3/2 of Si in SiBr4, bonded to 4 Br, and to N of the surface; counted from free SiBr4's Si bonded to 4 Br; its own record has a doubt; its sort is unchecked against measurements", "r²SCAN": -6.11, "RPBE": -5.87, "PBEsol": -5.64}, {"member": "SiI4", "note": "2p3/2 of Si in SiI4, bonded to Ti of the surface; counted from free SiI4's Si bonded to 4 I; its own record has a doubt; its sort is unchecked against measurements", "r²SCAN": -6.72, "RPBE": -6.38, "PBEsol": -6.11}, {"member": "Si(OEt)4", "note": "2p3/2 of Si in Si(OEt)4, bonded to 4 O, and to N of the surface; counted from free Si(OEt)4's Si bonded to 4 O; its own record has a doubt; its sort is unchecked against measurements. With a hole in every cell the work function is under 2 eV, so the species probably draws too many electrons.", "r²SCAN": -1.53, "RPBE": -1.65, "PBEsol": -1.51}], "agreement": {"margin": 0.1, "all methods": {"on_each_member's_sign": {"agree": 6, "disagree": 0}, "on_each_pair's_order": {"agree": 15, "disagree": 0}}, "RPBE against r²SCAN": {"on_each_member's_sign": {"agree": 6, "disagree": 0}, "on_each_pair's_order": {"agree": 15, "disagree": 0}, "mean_difference": 0.0367, "mean_absolute_difference_as_percent_of_the_mean_size": 3.9, "mean_absolute_difference_in_changes_between_members_as_percent_of_their_mean_size": 11.0}, "PBEsol against r²SCAN": {"on_each_member's_sign": {"agree": 6, "disagree": 0}, "on_each_pair's_order": {"agree": 15, "disagree": 0}, "mean_difference": 0.245, "mean_absolute_difference_as_percent_of_the_mean_size": 5.3, "mean_absolute_difference_in_changes_between_members_as_percent_of_their_mean_size": 12.9}}}, {"quantity": "shift from the substrate's own line, of a surface atom that the species has changed, in eV", "methods_and_checks": ["Plane-wave PAW DFT in VASP 6.6.1, as the difference of total energies with and without a core hole, corrected on a surface for the hole's periodic images. Each functional takes the same structure, which r²SCAN+rVV10 in our DFT code relaxed, mostly from a learned potential's proposal. Each element's binding energies are tied to one measured line, so the functionals' agreement on their size shows little, and it's their changes between members that test them. The runs have a frozen core, and on our test molecules r²SCAN's 2p shifts of Al, Si, P and S were on average 6 to 7% larger than all-electron PySCF's, by up to 0.6 eV, and some metals' were off by as large a share or more. A small shift whose initial- and final-state parts nearly cancel can be off by a larger one. A member with unlike atoms of an element gives the sort that its note names. Unless the quantity names an element, that atom can be of another element from one member to the next, as the one that binds comes first. Outside metals each face has its own zero, its vacuum level, so a change of binding energy between faces includes that of their potentials, and spectra wouldn't show it as it stands. Members can differ in their site and coverage, and their own records have the known errors."], "members": [{"member": "SiH4", "note": "1s of surface N bonded to 5 Ti, and to Si of the species; its sort is unchecked against measurements", "r²SCAN": 0.3, "RPBE": 0.26, "PBEsol": 0.24}, {"member": "SiF4", "note": "2p3/2 of surface Ti bonded to 5 N, and to F of the species; its sort is unchecked against measurements", "r²SCAN": 0.07, "RPBE": 0.05, "PBEsol": 0.05}, {"member": "SiCl4", "note": "2p3/2 of surface Ti bonded to 5 N, and to Cl of the species; its sort is unchecked against measurements", "r²SCAN": 0.03, "RPBE": 0.01, "PBEsol": 0.01}, {"member": "SiBr4", "note": "2p3/2 of surface Ti bonded to 5 N, and to Br of the species; its own record has a doubt; its sort is unchecked against measurements", "r²SCAN": 0.2, "RPBE": 0.15, "PBEsol": 0.15}, {"member": "SiI4", "note": "2p3/2 of surface Ti bonded to 5 N, and to Si of the species; its own record has a doubt; its sort is unchecked against measurements", "r²SCAN": -0.07, "RPBE": -0.12, "PBEsol": -0.14}, {"member": "Si(OEt)4", "note": "2p3/2 of surface Ti bonded to 5 N, and to O of the species; its sort is unchecked against measurements", "r²SCAN": 0.1, "RPBE": 0.07, "PBEsol": 0.08}], "agreement": {"margin": 0.1, "all methods": {"on_each_member's_sign": {"agree": 2, "disagree": 0, "too_close_to_tell": 4}, "on_each_pair's_order": {"agree": 8, "disagree": 0, "too_close_to_tell": 7}}, "RPBE against r²SCAN": {"on_each_member's_sign": {"agree": 2, "disagree": 0, "too_close_to_tell": 4}, "on_each_pair's_order": {"agree": 8, "disagree": 0, "too_close_to_tell": 7}, "mean_difference": -0.035, "mean_absolute_difference_as_percent_of_the_mean_size": 27.3, "mean_absolute_difference_in_changes_between_members_as_percent_of_their_mean_size": 10.5}, "PBEsol against r²SCAN": {"on_each_member's_sign": {"agree": 2, "disagree": 0, "too_close_to_tell": 4}, "on_each_pair's_order": {"agree": 8, "disagree": 0, "too_close_to_tell": 7}, "mean_difference": -0.04, "mean_absolute_difference_as_percent_of_the_mean_size": 31.2, "mean_absolute_difference_in_changes_between_members_as_percent_of_their_mean_size": 16.7}}}]}